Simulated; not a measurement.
{"formula": "TlCu7S4", "space_group": "P4/n", "property": "orbital make-up of the electronic states", "method": {"name": "r²SCAN, with Löwdin's projections of the states", "program": "our DFT code", "known_error": "In our tests on 61 crystals, our DFT code and VASP agreed within 0.05 eV on a centre and 1 point on a share nine times in ten, but another choice of orbitals often changes a share by 10 to 60% of itself, and typically moves a centre by 0.1 eV, or by 0.3 for an early metal's d and 0.7 for a metal's p."}, "notes": ["Our DFT code projects the states on free atoms' orbitals, made orthogonal by Löwdin's method, and our own script averages over energy, so counts and shares are approximate.", "A shell's centre is the mean energy of the middle 80% of its filled states, over all its element's atoms, and its marks are the means around their 10% and 90% points. Its count includes its share of the bonds, so a formally empty shell has one too.", "Energies are from the valence-band top, and states are counted down to −12 eV, or −17 for Tl 6s, Tl 6p and S 3p. A shell may have gaps between its marks, so its centre is a mean and needn't be a level. Weight in a distant band can pull a mark far out, and the centre too.", "The shares of the highest filled and the lowest empty state are means over any states that are degenerate with them. Those within 0.3 eV can differ, since a flatter band nearby can outweigh that state.", "These states are calculated without spin–orbit coupling, which would split Tl 6p.", "The remaining notes are on the crystal's structure and ground state.", "r²SCAN puts Cu's and Ag's filled d levels too high, so such a compound's gap is typically 0.6 to 1.1 eV too narrow, and can close."], "caution": "Some of these results are doubtful; see the notes after them.", "structure": {"origin_choice": 2, "cell": {"a": 10.184, "c": 7.612}, "sites": [["Tl", "2c", 0.25, 0.25, 0.1017], ["Tl", "2c", 0.25, 0.25, 0.6064], ["Cu", "4d", 0, 0, 0], ["Cu", "8g", 0.0165, 0.5603, 0.6573], ["Cu", "8g", 0.1036, 0.7163, 0.3999], ["Cu", "8g", 0.1119, 0.7258, 0.8968], ["S", "8g", 0.0153, 0.8104, 0.6434], ["S", "8g", 0.0125, 0.8142, 0.1436]], "relaxed_in": "r²SCAN", "starting_structure": "a calculated one from the Materials Project"}, "values": {"filled_shells": {"Tl 6s": {"electrons_per_atom": 1.9, "centre_eV": -5.3, "lower_mark_eV": -7.3, "upper_mark_eV": -2.8}, "Tl 6p": {"electrons_per_atom": 1.0, "centre_eV": null, "lower_mark_eV": null, "upper_mark_eV": -1.2}, "Cu 3d": {"electrons_per_atom": 9.8, "centre_eV": -2.57, "lower_mark_eV": -4.2, "upper_mark_eV": -1.4}, "S 3p": {"electrons_per_atom": 4.9, "centre_eV": -4.48, "lower_mark_eV": -6.8, "upper_mark_eV": -0.9}}, "shares_within_0.3_eV_of_the_valence_band_top_percent": {"Cu 3d": 48, "S 3p": 47, "Tl 6p": 1, "the rest": 5}, "shares_within_0.3_eV_of_the_conduction_band_bottom_percent": {"Tl 6p": 14, "S 3p": 14, "Cu 3d": 9, "the rest": 63}, "shares_of_the_highest_filled_state_percent": {"S 3p": 51, "Cu 3d": 45, "the rest": 3}, "shares_of_the_lowest_empty_state_percent": {"S 3p": 8, "Cu 3d": 5, "the rest": 87}}, "ground_state": {"method": "r²SCAN", "program": "our DFT code", "energy_above_hull_meV_per_atom": 26, "magnetic_order": "none"}, "notes_on_the_results": {"notes": ["Part of Tl 6p lies far down, among the s bands, which pull its lower mark down to −14.4 eV, and can pull its centre too, which comes out at −5.45 eV, so neither is given as a value.", "The rest of the states lies in shells that aren't named, such as most elements' outer s, or in no orbital, as between the atoms. At the conduction-band bottom it is so large that the named shells are a poor description. Most metals' empty p shells aren't projected on, so their neighbours' counts and shares take in part of that weight."]}, "run_times": {"this_property": ["Our DFT code, r²SCAN single point with density of states (48 atoms, 36 k-points, 288-point k-mesh for the density of states): 3.3 min on 16 vCPUs (AMD EPYC)."]}}